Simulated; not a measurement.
{"formula": "MoMnIr2", "space_group": "P4/mmm", "property": "electric field gradients and quadrupole couplings", "method": {"name": "r²SCAN", "program": "dft", "known_error": "These runs use the DFT code's usual PAW data, as the ground state did."}, "notes": ["The gradients are for atoms at rest. Vzz is the tensor's principal value of largest size. A coupling is the size of eQVzz/h, for the isotope's tabulated quadrupole moment Q (Stone, IAEA, INDC(NDS)-0833, 2021).", "Spin–orbit coupling is left out, which can move the gradients at and beside Ir. In our tests it moved some heavy elements' by next to nothing, and Bi's in Bi₂Se₃ by over half.", "The gradients are those of the magnetic state, whose order, uneven filling of the orbitals or slight distortion can give a site a gradient or an asymmetry that the structure's symmetry forbids. Where it makes a site's atoms differ, the largest is given. An NQR line leaves out the hyperfine field of that order, which would split it.", "The remaining notes are on the crystal's structure and ground state.", "r²SCAN can give a metal moments that are too large, or that the real one lacks, and can choose the wrong order."], "caution": "Some of these results are doubtful; see the notes after them.", "values": {"sites": {"Mo": {"Vzz_1e21_V_per_m2": -0.42, "asymmetry": 0.0, "isotope": "95Mo", "quadrupole_coupling_size_MHz": 0.222, "highest_NQR_line_MHz": 0.067}, "Mn": {"Vzz_1e21_V_per_m2": 1.59, "asymmetry": 0.0, "isotope": "55Mn", "quadrupole_coupling_size_MHz": 12.7, "highest_NQR_line_MHz": 3.8}, "Ir": {"Vzz_1e21_V_per_m2": 7.35, "asymmetry": 0.84, "Vzz_axis": "along c", "isotope": "191Ir", "quadrupole_coupling_size_MHz": 145, "highest_NQR_line_MHz": 80.6}}}, "structure": {"cell": {"a": 3.863, "c": 3.78}, "sites": [["Mo", "1a", 0, 0, 0], ["Mn", "1c", 0.5, 0.5, 0], ["Ir", "2e", 0, 0.5, 0.5]], "relaxed_in": "r²SCAN", "starting_structure": "a calculated one from the Alexandria database"}, "ground_state": {"method": "r²SCAN", "program": "dft", "energy_above_hull_meV_per_atom": 128, "magnetic_order": "ferrimagnetic"}, "notes_on_the_results": {"notes": ["By Löwdin's projections in the DFT code, Ir's d orbitals hold 7.92 electrons, and dxy + dx²−y² − (dxz + dyz)/2 − dz² is −0.02, with z along the axis of Vzz. These counts move charge from anions to cations, so they compare only between sites with like neighbours, and to about 0.03 electron. A positive imbalance makes Vzz more positive, but uneven p orbitals, which aren't counted, often outweigh it.", "The gradient at Ir is less sure than the known error says.", "At Mo and Mn, a coarser mesh of k-points may change the gradient by up to a quarter, or by 0.04 × 10²¹ V/m² where it is small.", "Where the asymmetry is near 1, Vzz's sign and axis say little."]}, "run_times": {"this_property": ["r²SCAN single point with electric field gradients (4 atoms, 17,640 k-points, spin-polarised): 93 s on 16 vCPUs (Intel Xeon).", "r²SCAN single point with electric field gradients on a coarser k-mesh as a check (4 atoms, 6,750 k-points, spin-polarised): 2.1 min on 4 vCPUs (Intel Xeon).", "r²SCAN single point (4 atoms, 3,456 k-points, spin-polarised): 2.4 min on 4 vCPUs (Intel Xeon).", "Together these used 43 vCPU-minutes."]}}